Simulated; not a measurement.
{"formula": "Y2Zn5Al3", "space_group": "Ibam", "property": "electric field gradients and quadrupole couplings", "method": {"name": "r²SCAN", "program": "dft", "known_error": "In our tests on 74 crystals, 83 quadrupole couplings of various elements lay typically 10% from the measured ones, and within 25% four times in five, though small ones can be far off."}, "notes": ["The gradients are for atoms at rest. Vzz is the tensor's principal value of largest size. A coupling is the size of eQVzz/h, for the isotope's tabulated quadrupole moment Q (Stone, IAEA, INDC(NDS)-0833, 2021). A site's number counts its element's sites in the structure's order."], "caution": "Some of these results are doubtful; see the notes after them.", "structure": {"cell": {"a": 10.612, "b": 11.703, "c": 5.848}, "sites": [["Y", "8j", 0.2463, 0.1247, 0], ["Zn", "4a", 0, 0, 0.25], ["Zn", "8g", 0, 0.2586, 0.25], ["Zn", "8j", 0.1404, 0.3751, 0], ["Al", "4b", 0.5, 0, 0.25], ["Al", "8j", 0.1319, 0.8716, 0]], "relaxed_in": "r²SCAN", "starting_structure": "a calculated one from the Alexandria database"}, "values": {"sites": {"Y": {"Vzz_1e21_V_per_m2": 3.87, "asymmetry": 0.0}, "Zn1": {"Vzz_1e21_V_per_m2": -3.23, "asymmetry": 0.09, "isotope": "67Zn", "quadrupole_coupling_size_MHz": 9.53, "highest_NQR_line_MHz": 2.86}, "Zn2": {"Vzz_1e21_V_per_m2": -2.49, "asymmetry": 0.01, "isotope": "67Zn", "quadrupole_coupling_size_MHz": 7.35, "highest_NQR_line_MHz": 2.2}, "Zn3": {"Vzz_1e21_V_per_m2": -0.13, "asymmetry": 0.57, "isotope": "67Zn", "quadrupole_coupling_size_MHz": 0.372, "highest_NQR_line_MHz": 0.106}, "Al1": {"Vzz_1e21_V_per_m2": -1.04, "asymmetry": 0.26, "Vzz_axis": "along a", "isotope": "27Al", "quadrupole_coupling_size_MHz": 3.68, "highest_NQR_line_MHz": 1.09}, "Al2": {"Vzz_1e21_V_per_m2": -0.06, "asymmetry": 0.88, "Vzz_axis": "along b", "isotope": "27Al", "quadrupole_coupling_size_MHz": 0.216, "highest_NQR_line_MHz": 0.058}}}, "ground_state": {"method": "r²SCAN", "program": "dft", "energy_above_hull_meV_per_atom": 28, "magnetic_order": "none"}, "notes_on_the_results": {"notes": ["At Al2, a coarser mesh of k-points changes the gradient by 18%.", "By Löwdin's projections, Al1's p orbital along the axis of Vzz holds 1.08 electrons, and the two across it 0.97 each on average; Al2's p orbital along the axis of Vzz holds 1.06 electrons, and the two across it 1.05 each on average. These counts move charge from anions to cations, so they compare only between sites with like neighbours, and to about 0.03 electron. In our tests an imbalance of under 0.2 electron followed the gradient poorly.", "At Y, Zn1, Zn2 and Zn3, a coarser mesh of k-points may change the gradient by up to a quarter, or by 0.04 × 10²¹ V/m² where it is small.", "Where the asymmetry is near 1, Vzz's sign and axis say little."]}, "run_times": {"this_property": ["r²SCAN single point with electric field gradients, 2 runs (20 atoms): 14 s (288 k-points) and 22 s (540 k-points) on 16 vCPUs (AMD EPYC).", "r²SCAN single point (20 atoms, 288 k-points): 19 s on 16 vCPUs (AMD EPYC).", "Together these used 15 vCPU-minutes."]}}